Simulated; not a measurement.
{"formula": "RbSc5Te8", "space_group": "C2/m", "property": "electric field gradients and quadrupole couplings", "method": {"name": "r²SCAN+rVV10", "program": "dft", "known_error": "In our tests on 74 crystals, 83 quadrupole couplings of various elements lay typically 10% from the measured ones, and within 25% four times in five, though small ones can be far off."}, "notes": ["The gradients are for atoms at rest. Vzz is the tensor's principal value of largest size. A coupling is the size of eQVzz/h, for the isotope's tabulated quadrupole moment Q (Stone, IAEA, INDC(NDS)-0833, 2021). A site's number counts its element's sites in the structure's order.", "Spin–orbit coupling is left out, which can move the gradients at and beside Te. In our tests it moved some heavy elements' by next to nothing, and Bi's in Bi₂Se₃ by over half.", "The remaining notes are on the crystal's structure and ground state.", "Without spin–orbit coupling, a narrow gap in r²SCAN+rVV10 of a compound of Sb, Te, Hg or Tl can be too wide as well as too narrow.", "With spin–orbit coupling a gap in r²SCAN+rVV10 is usually too narrow, so it needn't be nearer the real one than the gap without."], "caution": "Some of these results are doubtful; see the notes after them.", "values": {"sites": {"Rb": {"Vzz_1e21_V_per_m2": 2.95, "asymmetry": 0.68, "isotope": "87Rb", "quadrupole_coupling_size_MHz": 9.52, "highest_NQR_line_MHz": 5.11}, "Sc1": {"Vzz_1e21_V_per_m2": -1.04, "asymmetry": 0.64, "Vzz_axis": "along c", "isotope": "45Sc", "quadrupole_coupling_size_MHz": 5.53, "highest_NQR_line_MHz": 1.13}, "Sc2": {"Vzz_1e21_V_per_m2": -0.63, "asymmetry": 0.24, "Vzz_axis": "along c", "isotope": "45Sc", "quadrupole_coupling_size_MHz": 3.34, "highest_NQR_line_MHz": 0.713}, "Sc3": {"Vzz_1e21_V_per_m2": -0.83, "asymmetry": 0.26, "Vzz_axis": "at 15° to its shortest bond (to Te)", "isotope": "45Sc", "quadrupole_coupling_size_MHz": 4.42, "highest_NQR_line_MHz": 0.941}, "Te1": {"Vzz_1e21_V_per_m2": 5.54, "asymmetry": 0.49}, "Te2": {"Vzz_1e21_V_per_m2": 7.27, "asymmetry": 0.98}, "Te3": {"Vzz_1e21_V_per_m2": 1.41, "asymmetry": 0.23}, "Te4": {"Vzz_1e21_V_per_m2": 3.13, "asymmetry": 0.03}}}, "structure": {"cell": {"a": 21.342, "b": 4.149, "c": 10.239, "beta": 104.3}, "sites": [["Rb", "2a", 0, 0, 0], ["Sc", "2d", 0, 0.5, 0.5], ["Sc", "4i", 0.1557, 0, 0.4766], ["Sc", "4i", 0.2052, 0, 0.845], ["Te", "4i", 0.0749, 0, 0.6659], ["Te", "4i", 0.2623, 0, 0.3415], ["Te", "4i", 0.3361, 0, 0.0015], ["Te", "4i", 0.4156, 0, 0.6865]], "relaxed_in": "r²SCAN+rVV10", "starting_structure": "a calculated one from the Materials Project"}, "ground_state": {"method": "r²SCAN+rVV10", "program": "dft", "energy_above_hull_meV_per_atom": 0, "magnetic_order": "none"}, "notes_on_the_results": {"notes": ["Where the asymmetry is near 1, Vzz's sign and axis say little."]}, "run_times": {"this_property": ["r²SCAN+rVV10 single point with electric field gradients (14 atoms, 108 k-points): 16 s on 16 vCPUs (AMD EPYC)."]}}